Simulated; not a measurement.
{"formula": "TaCu4Au5", "space_group": "P4/mmm", "property": "orbital make-up of the electronic states", "method": {"name": "r²SCAN, with Löwdin's projections of the states", "program": "our DFT code", "known_error": "In our tests on 61 crystals, our DFT code and VASP agreed within 0.05 eV on a centre and 1 point on a share nine times in ten, but another choice of orbitals often changes a share by 10 to 60% of itself, and typically moves a centre by 0.1 eV, or by 0.3 for an early metal's d and 0.7 for a metal's p."}, "notes": ["Our DFT code projects the states on free atoms' orbitals, made orthogonal by Löwdin's method, and our own script averages over energy, so counts and shares are approximate.", "A shell's centre is the mean energy of the middle 80% of its filled states, over all its element's atoms, and its marks are the means around their 10% and 90% points. Its count includes its share of the bonds, so a formally empty shell has one too.", "Energies are from the Fermi level, and states are counted down to −12 eV, or −17 for Ta 5d. A shell may have gaps between its marks, so its centre is a mean and needn't be a level. Weight in a distant band can pull a mark far out, and the centre too.", "Densities of states are of both spins, and are converged to about 5%, except beside narrow peaks and in dips. Those at the Fermi level are averaged over about 0.1 eV, so beside a steep edge they take in its tail.", "These states are calculated without spin–orbit coupling, which would split Au 5d and Ta 5d."], "caution": "Some of these results are doubtful; see the notes after them.", "structure": {"cell": {"a": 2.911, "c": 17.799}, "sites": [["Ta", "1a", 0, 0, 0], ["Cu", "2g", 0, 0, 0.2111], ["Cu", "2g", 0, 0, 0.4035], ["Au", "1d", 0.5, 0.5, 0.5], ["Au", "2h", 0.5, 0.5, 0.1124], ["Au", "2h", 0.5, 0.5, 0.307]], "relaxed_in": "r²SCAN", "starting_structure": "a calculated one from the Alexandria database"}, "values": {"filled_shells": {"Ta 5d": {"electrons_per_atom": 4.1, "centre_eV": -2.54, "lower_mark_eV": -6.5, "upper_mark_eV": -0.4}, "Cu 3d": {"electrons_per_atom": 9.8, "centre_eV": -2.53, "lower_mark_eV": -4.5, "upper_mark_eV": -1.8}, "Au 5d": {"electrons_per_atom": 9.7, "centre_eV": -5.0, "lower_mark_eV": -6.6, "upper_mark_eV": -2.5}}, "states_at_the_fermi_level_per_eV_per_atom": 0.36, "mean_states_per_eV_per_atom_in_ranges_from_the_fermi_level": {"−1.5 to 0 eV": 0.43, "−0.3 to 0 eV": 0.4, "0 to 0.3 eV": 0.35, "0 to 1.5 eV": 0.33}, "shares_at_the_fermi_level_percent": {"Ta 5d": 28, "Au 5d": 15, "Cu 3d": 11, "the rest": 46}, "states_at_the_fermi_level_per_eV_per_atom_of_its_element": {"Ta 5d": 1.03, "Cu 3d": 0.1, "Au 5d": 0.11}}, "ground_state": {"method": "r²SCAN", "program": "our DFT code", "energy_above_hull_meV_per_atom": 22, "magnetic_order": "none"}, "notes_on_the_results": {"notes": ["Within 1.5 eV of the Fermi level the density of states, per eV and atom and averaged over about 0.1 eV, is highest (0.68) at the lower end of that range. Within 1.5 eV of the Fermi level it is lowest (0.28) at +1.15 eV.", "The rest of the states lies in shells that aren't named, such as most elements' outer s, or in no orbital, as between the atoms. At the Fermi level it is so large that the named shells are a poor description. Most metals' empty p shells aren't projected on, so their neighbours' counts and shares take in part of that weight."]}, "run_times": {"this_property": ["Our DFT code, r²SCAN single point with density of states (10 atoms, 432 k-points, 1,936-point k-mesh for the density of states): 25 s on 16 vCPUs (AMD EPYC)."]}}